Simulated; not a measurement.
{"material": "amorphous N₄₉Si₄₆B₅ at 2.811 g/cm³", "nominal_atomic_percent": {"B": 5.0, "N": 49.0, "Si": 46.0}, "how_its_cells_were_made": "Learned potentials (NEPs) cooled 6 melts of about 100 atoms (starting temperature 4300 to 4900 K) at 9.5 to 42 K/ps, at the stated density. Of several coolings of each, the amorphous one of lowest energy was annealed by the learned potential PET-MAD. The amorphous ones were 3 from NEP89 and 3 from the NEP fitted to PBEsol. VASP, in r²SCAN+rVV10 without spin, then relaxed each glass's atoms at 0 K. Springs hindered gas molecules from forming while it was hot. The density is an input. So fast a quench leaves far more dangling bonds than a real film has, and the composition may really crystallise or unmix.", "cell": "Number 3 of 6. One cell's values scatter about the glass's.", "atoms_in_the_cell": {"B": 5, "N": 49, "Si": 46}, "structure": {"method": "A learned potential's quench, last relaxed in r²SCAN+rVV10 by our DFT code.", "cubic_cell_side_angstrom": 10.628, "positions_angstrom": {"B": [[2.54, 5.93, 7.52], [8.1, 3.17, 2.61], [4.67, 6.42, 10.59], [3.83, 10.5, 9.79], [1.54, 3.18, 0.62]], "N": [[7.85, 8.79, 3.39], [5.1, 6.51, 9.22], [9.03, 7.51, 0.91], [5.67, 7.45, 4.81], [8.66, 0.04, 10.18], [1.33, 7.03, 0.81], [2.55, 8.28, 4.57], [2.49, 6.97, 8.58], [6.75, 1.83, 4.98], [4.03, 9.05, 9.97], [2.55, 3.97, 5.12], [10.56, 7.78, 3.24], [6.89, 9.82, 5.92], [3.78, 5.93, 6.62], [3.78, 5.5, 0.58], [9.42, 3.0, 3.45], [9.1, 0.48, 4.63], [10.42, 6.28, 9.38], [0.29, 1.1, 8.99], [3.6, 1.23, 4.93], [9.82, 5.42, 2.26], [2.87, 10.52, 2.94], [2.19, 3.18, 9.95], [2.24, 5.97, 3.15], [5.05, 9.76, 3.72], [2.56, 0.42, 9.64], [1.43, 4.93, 7.42], [3.83, 7.95, 2.01], [4.83, 8.39, 7.29], [6.58, 8.78, 0.7], [6.88, 6.34, 2.32], [6.51, 10.22, 8.77], [0.23, 3.27, 1.11], [8.49, 1.38, 7.25], [0.95, 1.32, 3.68], [10.59, 2.78, 5.95], [0.52, 8.88, 9.4], [9.52, 3.81, 8.35], [7.76, 5.53, 9.67], [8.34, 8.19, 9.01], [7.87, 3.92, 6.19], [8.08, 6.13, 4.48], [5.56, 4.72, 4.6], [9.64, 6.1, 6.75], [4.88, 3.24, 6.45], [2.42, 2.24, 7.27], [4.82, 0.64, 7.38], [0.59, 0.14, 1.01], [6.64, 6.16, 7.01]], "Si": [[7.56, 7.84, 1.76], [1.31, 7.09, 4.29], [4.46, 0.8, 3.48], [0.02, 3.96, 2.7], [9.36, 0.49, 8.53], [8.85, 6.84, 9.9], [3.55, 8.94, 3.36], [3.76, 3.78, 0.07], [8.19, 5.15, 2.73], [1.88, 9.19, 6.05], [6.34, 5.52, 8.61], [3.15, 2.81, 2.02], [9.14, 2.82, 0.84], [5.2, 6.97, 6.43], [1.87, 1.86, 8.86], [9.77, 8.87, 8.19], [10.4, 7.74, 6.23], [1.15, 7.31, 9.71], [9.13, 2.97, 6.92], [8.26, 3.84, 9.64], [4.87, 8.23, 0.65], [0.99, 10.41, 9.97], [2.12, 4.28, 3.49], [2.1, 0.39, 4.62], [8.12, 5.63, 6.18], [4.02, 7.83, 8.72], [8.38, 10.59, 3.08], [6.34, 6.14, 3.98], [4.1, 4.53, 5.65], [5.75, 9.83, 7.27], [5.88, 3.26, 9.38], [6.33, 9.01, 4.49], [9.47, 0.54, 1.01], [10.17, 1.87, 4.46], [7.48, 9.42, 9.88], [2.8, 6.56, 1.64], [1.52, 3.48, 6.41], [6.35, 3.38, 5.56], [10.44, 5.25, 8.01], [6.74, 1.7, 3.2], [5.39, 0.94, 9.02], [3.95, 1.79, 6.51], [9.17, 7.75, 4.28], [7.8, 0.69, 5.78], [10.46, 6.95, 1.75], [1.66, 0.93, 2.14]]}}, "density": {"method": "It's an input.", "g_per_cm3": 2.81}, "pressure": {"method": "The static pressure at that density, in r²SCAN+rVV10 by our DFT code.", "known_error": "It was within 1.5 GPa of VASP's in 19 films. It depends on the quench, and isn't a prediction of a deposited film's stress.", "gpa": -1.6}, "thermal_conductivity": {"method": "Calculated by the harmonic theory of Allen and Feldman, in r²SCAN+rVV10 without spin, by our plane-wave PAW DFT code. That relaxed the cell's atoms again at its volume, to 0.003 eV/Å, and found its force constants by perturbation theory, at 500 eV and the k-point (¼, ¼, ¼). They were interpolated to 4×4×4 wavevectors. The long-ranged forces of the Born charges are left out in this cell, where the filled and empty levels at that k-point, which may be a defect's, lie within 0.5 eV, and the levels there are smeared by 0.05 eV. A mode's diffusivity sums its couplings to the others by the heat flux, and we gave that sum's delta function a Gaussian's standard deviation of 1.7 meV, which is four spacings of the lower half of the modes. The modes have Bose–Einstein statistics, and the structure is frozen at every temperature. Anharmonicity, the long free paths of sound waves, any electrons' heat and a film's interfaces are left out.", "known_error": "It failed its check, and can read far too low. For 17 films of silicon nitride, silicon and carbon at room temperature, it gave a median 0.7 of the measured value, and 0.4 to 1.0 for eight in ten. It told them apart no better than one constant does. Hydrogenated silicon came out at a third of the measured value, and a bulk diamond-like carbon at under a tenth. Three carbon films read 0.8 to 1.5 at room temperature, and 0.4 to 0.9 at 100 K.", "cautions": ["Some of these results are doubtful; see the notes after them."], "at_300_k_w_per_m_k": 1.19, "along_x_y_and_z_at_300_k_w_per_m_k": [1.28, 1.21, 1.07], "by_temperature_w_per_m_k": {"100 K": 0.476, "150 K": 0.745, "200 K": 0.943, "250 K": 1.08, "300 K": 1.19, "400 K": 1.31, "500 K": 1.39, "600 K": 1.43}, "notes_on_the_results": {"cautions": ["In this cell, halving or doubling the Gaussian changes the value at 100 K by 22%."]}}, "run_times": ["r²SCAN+rVV10 relaxation, perturbation theory and Allen–Feldman sums in our DFT code (100 atoms): 568 s on 16 vCPUs (AMD EPYC)."]}